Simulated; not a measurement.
{"formula": "SrCd2Sb2", "space_group": "P-3m1", "property": "the gap and the moments in a hybrid functional", "method": {"name": "a hybrid functional, starting from the crystal as relaxed in r²SCAN+rVV10", "program": "dft", "settings": {"hybrid": "r2SCANh"}, "run_in": "r²SCANh", "as_run": ["The DFT code calculated the crystal as relaxed in r²SCAN+rVV10, with no atom moved, in r²SCANh, which has 10% exact exchange at every range, with the rest of exchange and correlation from r²SCAN."], "in_general": "Bands and any moments are made self-consistent in the hybrid from the ground state's magnetic order, with atoms held and without spin–orbit coupling. The less a crystal screens, the more exact exchange it needs. In our tests against 125 nonmagnetic solids' measured gaps, HSE06 was mostly nearer where PBE0 gave under 5 eV, which averaged 0.5 too wide. PBE0 was nearer above. Beyond 6.5 eV both fell short. The DFT code gives the levels and the moments, and our own scripts find the band edges among them."}, "notes": ["The DFT code calculated the crystal as relaxed in r²SCAN+rVV10, with no atom moved, in r²SCANh, which has 10% exact exchange at every range, with the rest of exchange and correlation from r²SCAN."], "values": {"band_gap_by_r²SCANh_in_eV": 0.8}, "structure": {"cell": {"a": 4.723, "c": 7.816}, "sites": [["Sr", "1a", 0, 0, 0], ["Cd", "2d", "1/3", "2/3", 0.3691], ["Sb", "2d", "1/3", "2/3", 0.7496]], "relaxed_in": "r²SCAN+rVV10", "starting_structure": "a measured one from the Crystallography Open Database"}, "notes_on_the_results": {"notes": ["Band gap (r²SCANh): 0.80 eV, indirect, from Γ to a point near k = (0, 0, 0.18). At their nearest, the two edges' k-points lie 0.15 Å⁻¹ apart. The least direct gap is 0.82 eV, at Γ. r²SCAN+rVV10's own gap is 0.38 eV, and its least direct gap is 0.43 eV. Here k is in the reciprocal axes of the conventional cell."]}, "run_times": {"this_calculation": ["r²SCANh single point (5 atoms, 144 k-points): 12 s on 16 vCPUs (AMD EPYC).", "r²SCANh single point with band energies (5 atoms, 144 k-points, bands at 3 k-points): 27 s on 16 vCPUs (Intel Xeon).", "Together these used 10 vCPU-minutes."]}}